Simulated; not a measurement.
{"reaction": "ZrCl3(NHEt) → ZrCl3(NH2) + C2H4", "what": "Loss of an alkene from NHEt in trichloro(ethylamido)zirconium, in the gas", "ligands": {"NHEt": "ethylamido", "NH2": "amido"}, "about": "Each species is calculated as one uncharged molecule in vacuum, in its lowest form found, whatever its form in a real solid, liquid or vapour. Molecules are chosen to fill series, and some have never been made.", "series": ["Loss of an alkene from NHEt in MCl3(NHEt), in the gas", "Loss of an alkene from X in ZrCl3X, in the gas"], "method": {"program": "The DFT code, in Gaussian basis sets, with all electrons and scalar relativity (X2C).", "structures": "Shapes, conformers and spins were searched with the learned potential OrbMol-v2. The lowest few of each spin were then relaxed in PBE0-D3(BJ), which also gave the harmonic vibrations. That used x2c-TZVPPall on C and H, and the energies' basis on other atoms.", "energies": "Single points on those structures, each with a search for lower electronic states, in x2c-TZVPPall (quadruple zeta from K on) with added diffuse functions, and with no counterpoise correction. Open shells are unrestricted, and so is a singlet where that lowers it. Each species has the spin that is lowest in ωB97M-V, which is the main method. ωB97M(2) is a double hybrid.", "CCSD(T)": "On restricted Hartree–Fock orbitals, in x2c-TZVPPall, plus MP2's change on going to x2c-QZVPPall with added diffuse functions. Hf to Hg instead have cc-pwCVTZ-PP and cc-pwCVQZ-PP, with core potentials. The valence is correlated, with any shells just under it, and the rest is frozen. It isn't extrapolated to a complete basis.", "thermal_terms": "An ideal gas at 1 bar, of rigid rotors with PBE0-D3(BJ)'s unscaled harmonic vibrations. The entropy of modes under about 100 cm⁻¹ is damped by Grimme's formula. Only one conformer counts, so entropies and free energies of floppy molecules are rough. All the methods share these terms, and the spin–orbit shift.", "charges_and_bond_orders": "Intrinsic charges and spin populations come from the DFT code's own form of intrinsic atomic orbitals, and bond orders are Wiberg–Mayer indices in similar orbitals.", "spin_orbit_coupling": "Its shift is that of self-consistent two-component PBE0, in a triple-zeta basis with spin–orbit core potentials on heavy atoms. A light degenerate radical has its first-order lowering instead, and a free F, Cl or Br atom has its hydride's shift plus that lowering (an atom's from the DFT code's built-in PBE atom)."}, "check_against_measurements": "This kind of step is unchecked, as the check had no such case. On 16 measured enthalpies of reductive elimination (of H2, CH4, SiH4 or a halogen, mostly from groups 13 and 14), ωB97M-V is off by a mean of 11 kJ/mol (3.7%), and passes the marks that were set beforehand.", "check_of_the_search": "Of 139 random reactions that were searched again, with 2.5 times the effort and other random starts, 0 of 263 species and 2 of 32 saddles came out over 4 kJ/mol lower. The largest fall in a barrier was 41 kJ/mol (13%). The reaction enthalpies moved by a mean of 0.1 kJ/mol (0.04%). That leaves out 1 whose repeat hadn't ended.", "products_less_reactants": {"enthalpy_at_298_K_kJ_per_mol": {"ωB97M-V": 74.3, "PBE0-D3(BJ)": 90.4, "r²SCAN-D4": 81.1, "ωB97M(2)": 79.0, "CCSD(T)": 74.5}, "agreement": "The 5 values agree on its sign. They span 16 kJ/mol, or 22% of ωB97M-V's.", "its_parts_kJ_per_mol": {"ωB97M-V electronic energy": 87.8, "spin–orbit shift": 0.0, "PBE0-D3(BJ) zero-point energy": -17.6, "heating to 298 K": 4.1}, "PBE0-D3(BJ)_entropy_at_298_K_J_per_mol_K": 163, "ωB97M-V_Gibbs_energy_at_1_bar_kJ_per_mol": {"298 K": 26, "500 K": -9, "700 K": -45}, "D3(BJ)_dispersion's_part_of_PBE0's_value_kJ_per_mol": 11.3}, "barrier": {"path": "One step, in the reactant's spin, in which a hydrogen moves from the alkyl group's second carbon to the ligand's donor atom, whose bond to that group breaks. No other mechanism was searched, and one may be faster.", "search": "It's the lowest found in 16 tries with the learned potential OrbMol-v2, refined in PBE0-D3(BJ). It was followed downhill to both sides in PBE0-D3(BJ) too.", "check_against_measurements": "This kind of step is unchecked, as the check had no such case. A check on 9 measured activation energies (of β-hydride elimination from alkyls of B, Al and Ga, and of the decay of SiH4, Si2H6 and GeH4) missed its marks, as only 5 gave a saddle in PBE0. With ωB97M-V added for such saddles, 9 of the same cases give one, and ωB97M-V is off by a mean of 10 kJ/mol (6.3%), and most on Si2H6, whose saddle lies under its products. Its changes between like molecules are 83% off, and too few are clear for a verdict.", "from_the_separate_reactants_to_the_saddle_without_tunnelling": {"enthalpy_at_298_K_kJ_per_mol": {"ωB97M-V": 308.4, "PBE0-D3(BJ)": 302.0, "r²SCAN-D4": 285.0, "ωB97M(2)": 307.6, "CCSD(T)": 306.8}, "agreement": "The 5 values agree on its sign. They span 23 kJ/mol, or 8% of ωB97M-V's.", "its_parts_kJ_per_mol": {"ωB97M-V electronic energy": 331.9, "spin–orbit shift": 0.0, "PBE0-D3(BJ) zero-point energy": -24.0, "heating to 298 K": 0.5}, "PBE0-D3(BJ)_entropy_at_298_K_J_per_mol_K": 3, "ωB97M-V_Gibbs_energy_at_1_bar_kJ_per_mol": {"298 K": 308, "500 K": 306, "700 K": 304}, "D3(BJ)_dispersion's_part_of_PBE0's_value_kJ_per_mol": -1.8}, "saddle_in_PBE0-D3(BJ)": {"imaginary_wavenumber_cm⁻¹": 1813, "breaking": [{"bond": "C–H", "length_Å": 1.305, "order": 0.45}, {"bond": "N–C", "length_Å": 2.198, "order": 0.36}], "forming": [{"bond": "N–H", "length_Å": 1.496, "order": 0.28}], "moving_hydrogen's_intrinsic_charge_e": 0.31, "centre's_intrinsic_charge_e": 1.28, "atoms_Å": "Zr 0.000 0.000 0.000; Cl -2.005 -1.211 0.228; Cl 0.981 -0.174 -2.151; Cl -0.241 2.256 0.636; C 3.643 -1.641 0.023; C 3.456 -0.348 0.515; N 1.384 -0.789 1.101; H 3.656 -1.792 -1.048; H 2.392 -1.638 0.395; H 4.158 -2.367 0.639; H 3.709 -0.074 1.530; H 3.199 0.468 -0.147; H 1.521 -1.069 2.066"}}, "rates": {"method": "Transition-state theory for this one path, with no tunnelling or recrossing. It's capped where the step or its reverse would outrun the collisions of hard spheres 5 Å across. It's the forward rate alone, in the high-pressure limit, so a small molecule at a reactor's pressure can be far slower, and a surface far faster. The rates aren't checked against measurements, and an error of 10 kJ/mol changes one 8-fold at 300 °C. The methods share their entropies, whose error can be tenfold too, and isn't in the spread.", "200 °C": {"log10_of_the_rate_per_s": {"ωB97M-V": -20.8, "PBE0-D3(BJ)": -20.1, "r²SCAN-D4": -18.3, "ωB97M(2)": -20.7, "CCSD(T)": -20.7}, "spread_across_methods_in_powers_of_ten": 2.6, "in_ωB97M-V": {"set_by": "the saddle", "ΔH_kJ_per_mol": 310, "log10_of_the_prefactor_of_exp(−ΔH/RT)_per_s": 13.4}}, "300 °C": {"log10_of_the_rate_per_s": {"ωB97M-V": -14.8, "PBE0-D3(BJ)": -14.2, "r²SCAN-D4": -12.6, "ωB97M(2)": -14.7, "CCSD(T)": -14.6}, "spread_across_methods_in_powers_of_ten": 2.1, "in_ωB97M-V": {"set_by": "the saddle", "ΔH_kJ_per_mol": 311, "log10_of_the_prefactor_of_exp(−ΔH/RT)_per_s": 13.5}}, "400 °C": {"log10_of_the_rate_per_s": {"ωB97M-V": -10.5, "PBE0-D3(BJ)": -10.0, "r²SCAN-D4": -8.7, "ωB97M(2)": -10.4, "CCSD(T)": -10.4}, "spread_across_methods_in_powers_of_ten": 1.8, "in_ωB97M-V": {"set_by": "the saddle", "ΔH_kJ_per_mol": 311, "log10_of_the_prefactor_of_exp(−ΔH/RT)_per_s": 13.7}}}, "species": [{"species": "ZrCl3(NHEt)", "name": "trichloro(ethylamido)zirconium", "formula": "C2H6Cl3NZr", "spin": "singlet", "starts_relaxed": {"by the learned potential": 24, "by DFT, until clearly higher": 2}, "in_PBE0-D3(BJ)": {"bonds_to_the_centre": [{"ligand": "Cl", "count": 2, "distances_Å": {"Zr–Cl": 2.35}, "bond_order": 0.96, "relaxed_force_constant_N_per_m": 222, "ligand's_intrinsic_charge_e": -0.39}, {"ligand": "Cl", "count": 1, "distances_Å": {"Zr–Cl": 2.337}, "bond_order": 1.02, "relaxed_force_constant_N_per_m": 232, "ligand's_intrinsic_charge_e": -0.36}, {"ligand": "NHEt", "count": 1, "distances_Å": {"Zr–N": 1.974}, "bond_order": 1.17, "relaxed_force_constant_N_per_m": 357, "ligand's_intrinsic_charge_e": -0.19}], "angles_degrees": {"Cl–Zr–Cl": [109, 113], "Cl–Zr–N": [106, 107, 108]}, "centre's_charge_e": {"intrinsic": 1.32, "Bader": 2.38}, "dipole_moment_D": 3.46, "highest_filled_level_eV": -7.8, "orbital_gap_eV": 5.74, "zero_point_energy_kJ_per_mol": 224.6, "entropy_at_298_K_J_per_mol_K": 451, "strongest_harmonic_infrared_bands_[cm⁻¹,km/mol]": [[403, 89], [417, 120], [514, 102], [650, 89], [3049, 51]], "atoms_Å": "Zr 0.000 0.000 0.000; Cl 1.987 0.956 -0.812; Cl 0.358 -0.752 2.197; Cl -1.858 1.402 -0.207; C 1.258 -2.760 -2.615; C 0.707 -2.617 -1.210; N -0.330 -1.599 -1.110; H 1.679 -1.814 -2.960; H 0.471 -3.058 -3.311; H 2.041 -3.520 -2.647; H 0.326 -3.575 -0.842; H 1.523 -2.344 -0.528; H -1.144 -1.803 -1.675"}}, {"species": "ZrCl3(NH2)", "name": "amidotrichlorozirconium", "formula": "H2Cl3NZr", "spin": "singlet", "starts_relaxed": {"by the learned potential": 24, "by DFT, until clearly higher": 3}, "in_PBE0-D3(BJ)": {"bonds_to_the_centre": [{"ligand": "Cl", "count": 3, "distances_Å": {"Zr–Cl": 2.336}, "bond_order": 1.02, "relaxed_force_constant_N_per_m": 224, "ligand's_intrinsic_charge_e": -0.36}, {"ligand": "NH2", "count": 1, "distances_Å": {"Zr–N": 1.989}, "bond_order": 1.16, "relaxed_force_constant_N_per_m": 350, "ligand's_intrinsic_charge_e": -0.26}], "angles_degrees": {"Cl–Zr–Cl": [109, 110, 115], "Cl–Zr–N": [107, 109]}, "centre's_charge_e": {"intrinsic": 1.34, "Bader": 2.4}, "dipole_moment_D": 2.8, "highest_filled_level_eV": -8.43, "orbital_gap_eV": 6.22, "zero_point_energy_kJ_per_mol": 72.8, "entropy_at_298_K_J_per_mol_K": 394, "strongest_harmonic_infrared_bands_[cm⁻¹,km/mol]": [[406, 135], [472, 213], [488, 73], [671, 121], [3554, 91]], "atoms_Å": "Zr 0.000 0.000 0.000; Cl 0.424 -2.231 -0.545; Cl -0.817 1.295 -1.764; Cl 1.948 0.984 0.854; N -1.391 -0.005 1.421; H -1.536 -0.750 2.090; H -2.056 0.737 1.597"}}, {"species": "C2H4", "name": "ethylene", "formula": "C2H4", "smiles": "C=C", "spin": "singlet"}], "run_times": ["search over shapes, conformers and spins, with the learned potential OrbMol-v2, 3 runs (6 to 13 atoms): 14 to 61 s each on 4 vCPUs (AMD EPYC).", "PBE0-D3(BJ) relaxations and vibrations, in the DFT code (13 atoms): 210 s on 8 vCPUs (AMD EPYC).", "single points in four functionals, with PBE0's charges and bond orders, in the DFT code, 2 runs (13 atoms): 124 to 143 s each on 8 vCPUs (AMD EPYC).", "PBE0-D3(BJ) relaxations and vibrations, in the DFT code, 2 runs (6 to 7 atoms): 10 to 273 s each on 4 vCPUs (AMD EPYC).", "single points in four functionals, with PBE0's charges and bond orders, in the DFT code, 2 runs (6 to 7 atoms): 17 to 62 s each on 4 vCPUs (AMD EPYC).", "PBE0 single points without and with spin–orbit coupling, in the DFT code, 4 runs (6 to 13 atoms): 3 to 28 s each on 4 vCPUs (AMD EPYC).", "CCSD(T) in a triple-zeta basis, and MP2 in a quadruple-zeta one, in the DFT code, 3 runs (7 to 13 atoms): 28 to 257 s each on 16 vCPUs (AMD EPYC).", "CCSD(T) in a triple-zeta basis, and MP2 in a quadruple-zeta one, in the DFT code (6 atoms): 5 s on 4 vCPUs (AMD EPYC).", "search for the saddle point, with the learned potential OrbMol-v2 (13 atoms): 113 s on 4 vCPUs (AMD EPYC).", "PBE0-D3(BJ) saddle search and vibrations, in the DFT code (13 atoms): 519 s on 8 vCPUs (AMD EPYC)."]}